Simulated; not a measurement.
{"film": "Mo5Si3", "face": "Mo₅Si₃(110)", "precursor": "MoCl5", "co_reactants": ["SiH3CH3"], "about": "A calculated cycle of thermal atomic layer deposition (ALD), in growth on one face of the film itself, so it says nothing of nucleation on another material. Its values are calculated, and use a measurement only where they say so. The precursor and the process may never have been tried, and volatility wasn't calculated. * marks an adsorbed species, (g) a gas and (s) a solid. Formulas show which atoms are joined, and no multiple bonds.", "caveat": "In rev-vdW-DF2's tests of this slab with Cl, CO and an adatom, a finer k-mesh than the energies' moved an energy of adsorption by up to 0.01 eV (0.7%), a wider cell (where the site was the same) by 0.010 eV (0.5%), and more held layers by 0.11 eV (5.8%), where the percentages are of those energies' mean size.", "series": ["Thermal ALD on Mo₅Si₃(110) with SiH3CH3, in which the metal's precursor changes", "Thermal ALD on Mo₅Si₃(110) from MoCl5, in which the co-reactant changes", "Thermal ALD from MoCl5 and SiH3CH3, in which the film or its face changes"], "method": {"slab": "The slab was cut from the crystal at rev-vdW-DF2's lattice (a = 9.661, c = 4.905 Å), and is 6.8 Å thick, with its lowest 39% of atoms held and Si outermost. In rev-vdW-DF2 it had the lowest surface energy of 18 endings of 3 low-index faces that aren't polar, each in its smallest cell, at chemical potentials midway between those of the film's equilibria with its two neighbouring solids.", "dft": "Plane-wave PAW DFT in our DFT code. Each adsorbed fragment and each step was calculated alone on a slab about 11 to 14 Å wide. Learned potentials proposed poses and paths, and rev-vdW-DF2 gave the structures and the adsorbates' harmonic vibrations. r²SCAN+rVV10, optB88-vdW and RPBE are single points on those. optB88-vdW is close kin to rev-vdW-DF2, so their agreement shows little. RPBE has no dispersion, and can leave a molecule unbound on those structures, which acts as a false barrier to its landing, so its kinetics means little for bulky precursors.", "network": "The steps were listed by rule: the loss of each ligand, the scissions of small fragments, chosen transfers of H and of ligands, and the ways to volatile products. A step outside that list may be faster. A metal complex or silane that any of our cycles doses is taken only in the pose in which it lands, even where a step makes it on the face. Some have a form that is lower by 0.2 to about 2 eV, so such a step can be far too slow. No step here joins C* to C2*, which can matter. ", "rates": "Harmonic transition-state theory, on the adsorbates' own modes less a saddle's lowest, with those under 50 cm⁻¹ raised to that, and ideal gases with their full entropy. There's no tunnelling, and equivalent paths count once. Diffusion and a molecule's landing in its adsorbed state are assumed to have no barrier. An atom joins or leaves a solid, with no barrier, as a bare adatom. On a flat face a lone one usually lies well above the solid, so the last ligand may leave more easily at a real step or island. A metal atom can also do so with one of the face's O, as at a kink, and in a further run with one halogen. Either can give etching, which may or may not be real. Where DFT's layers of a compound film's own elements, or of Al or Zn, gather into islands, atoms also pass straight between those and the solids, which can speed etching as well as growth, though a step's values are a lone adatom's. Other atoms first have to leave theirs.", "simulation": "Our own mean-field rate equations, with 15 sites a nm² and nothing fitted to measurements, ran from the clean face for up to 100 cycles. Residues can go on building up for thousands, so even a growth that isn't marked as still changing may later fall, or stop. By-products never return, one with a metal, Si or B but no C or H leaves no faster than its vapour pressure in that functional allows (where it isn't also a reactant, and the calculated solids and 100 Pa of O2 can make it up; RPBE's is often many powers of ten above the others', and can give false etching), and the face keeps its structure. In a cycle, residues stay on top and block the face, and a solid that their chemical potentials favour is only noted. The precursor was also run by itself, on the steps that all its cycles on this face share, and once more with its metal's carbides, nitrides, oxides and phosphides free to grow and one atomic layer of the film within reach. Any carbon of its own can also become graphite, with no barrier, in a third such run, and in no other. In those three its own O, and its N except on a nitride, are crowded as its other fragments are. No other solid has a surface of its own, so the model can miss the growth of an oxide that ends a real window. The cycles ended sooner only where they repeated exactly, or were very slow to integrate. Any others are marked as still changing if their deposit varied by over 5% plus 0.005 atoms a nm² in the last 30, unless they swing. A swing's mean can depend on the time steps. The metal and each calculated compound of the film's two elements can grow, with no barrier to nucleation or to mixing, though a bare metal atom reaches a compound only through its pure solid, and one atomic layer of the earlier film can react in each cycle, or in the whole of a reactant's run by itself. Many windows rest on that depth. Si or B that nothing takes up stays adsorbed, so its dose limits itself by assumption. Bare foreign adatoms that are under 1e-20 a site name no solid, unless the face also holds islands of them, or bare carbon chains.", "crowding": "A fragment's binding weakens as in DFT's layers of it, or of one with the same two or more atoms other than H, and steeply beyond the densest, which a small cell can make too sharp for a large ligand. Any other, and NH3, is raised by the layer's spreading pressure times its van der Waals footprint, and if it's volatile by at most its binding. Any attraction in DFT's layers is left out, unless single atoms gather into islands. A gas with a calculated vapour pressure counts as volatile above 1e-4 Pa, a sharp switch that can itself start or stop the growth. Only this cycle's own layers lend their curves, so another cycle on this face may crowd the same fragment differently. A molecule that may lie on top of the layer takes almost no room, so one that evaporates slowly can pile up past a layer. A metal complex's saddle is raised as its reactants are, and any other by the mean of its two sides. There are no hydrogen bonds between unlike species, so NH3 and H2O are hindered too much. In 5678 of our rev-vdW-DF2 calculations of a fragment or a saddle in a layer of another, made after this rule was chosen, the mean rise was 0.52 eV, and 0.80 eV by this rule, whose mean error was 0.50 eV (77% of the rises' mean size). 40% of those layers were of O, CO, Cl or F, and 75% on pure metals. A full layer can jam, since a step's products need their whole size in it, which can give a false lack of growth. Growth can be very sensitive to those sizes: making one residue 7% smaller cut one cycle's a hundredfold, and giving fragments that differ only in H their own sizes, in place of one, moved some onsets by over 200 K, in several functionals alike. The model also assumes that H crowds only H, that bare metal atoms crowd only each other, that a co-reactant's own O, N, halogen, Si, B, Al or Zn species crowd only each other (but for O beside a halide or oxide precursor), and that all the rest crowd each other. In DFT's layers those groups do crowd each other. The assumption stands in for a real layer's defects and for reactions on top of it, so the groups' amounts can add up to more than a real face holds. One further run has a single group."}, "checks_against_measurements": ["This model missed our pass mark against published processes (70% of each outcome right, and temperatures within 50 K, better than guessing their median and 75% in order). So did an earlier version, whose cases guided its changes. It ran at its own doses, on flat faces, and is fitted to no case, but wasn't built blind to any. Growth counted, self-limited or not, at any temperature that the paper tried, unless one foreign solid stayed favoured. The figures are rev-vdW-DF2's. Its new cases are too few for a pass. Of 6 processes that grew the metal, it grew it in 3, but all of those are just old cases with one more dose. In 6 that grew an oxide or a nitride, it grew no metal, but nothing else either. For 7 precursors, its temperatures of decomposition were a mean 219 K from the published ones (42% of the absolute temperature; +162 K with its sign), or 120 K (23%; +40 K) if their carbon can become graphite, against 85 K for guessing their median. Many of the published ones are only upper bounds, and one is disputed. On the old cases, which are no test of the changes, it grew the metal in 19 of the 24 that did (RPBE in 4, and rev-vdW-DF2 in 2 if every adsorbate crowds every other), and wrongly in 3 of the 11 that didn't. It was off by 78 K (16%; +58 K) in 18 lowest reported temperatures of growth, against 47 K for guessing, and by 267 K (50%; +255 K) in 8 of decomposition, or 126 K (24%; +37 K) with graphite, against 86 K. Temperatures outside 50 to 650 °C count as those ends, and without graphite 9 of the 15 precursors didn't decompose below 650 °C. Most of the processes that grew the metal burn the ligands of Ru, Rh or Ir, and none confirms the model's growth from a chloride, or of a silicide or an aluminide.", "The model also missed our pass mark on published processes for Co, Cu, Ni, Pt, W and four nitrides, with no silicide or aluminide among them. They were listed beforehand, but the model was then changed after runs on closely related cycles, and a few weren't calculated. In rev-vdW-DF2 it grew the metal in 13 of 15 that did (7 if every adsorbate crowds every other, and 4 in RPBE), though two of those were only a Cu precursor's own decomposition. The count stayed at 13 until more of nitrogen's steps were added, which made it 14, but that came after these results had been seen, so the gain is no test. It grew the metal in just 2 of 12 more that had been set aside as poorer tests. It grew a conducting nitride in 2 of 10 that did, and only from 450 °C. Of 28 that gave an oxide, another nitride or nothing, it wrongly grew the conductor in 11 (4 with that crowding), and nothing in 14. With O₂ or O₃ as the only co-reactant, all 12 processes of Co, Cu, Ni and W really gave oxides, but it gave the metal in 7. It was off by a mean 122 K (23% of the absolute temperature; +89 K with its sign) in 11 lowest reported temperatures of growth, most of all on the nitrides, against 79 K for guessing their median. In 11 temperatures of decomposition, many only bounds and none on Cu or Ni, it was off by 264 K (51%; +264 K), or 135 K (26%; +84 K) with graphite, against 66 K. Those figures count as 650 °C the 2 that didn't grow below that, and the 7 that didn't decompose (1 with graphite).", "Against the tabulated enthalpies of 26 whole reactions of 12 precursors (halides, carbonyls and RuO₄), for each molecule of precursor, the mean absolute error was 1.57 eV (47% of the mean size) in rev-vdW-DF2, 1.59 (47%) in r²SCAN+rVV10, 1.94 (57%) in optB88-vdW and 1.76 (52%) in RPBE. Every one was too far uphill in every method, so the methods' spread doesn't show this error. VASP repeated three of them in all but RPBE, and was a further 0.05 to 0.36 eV uphill (2% to 13% of the error). In rev-vdW-DF2, 93 differences between them of over 0.3 eV (5.1 on average) were 15% off, and 95% had the right sign. So rev-vdW-DF2 missed our pass mark (0.5 eV and 15%). For 3 that burn two precursors' ligands, the mean absolute error was 5.53 eV (8.9% of the mean size) in rev-vdW-DF2, 4.46 (7.1%) in r²SCAN+rVV10, 5.67 (9.1%) in optB88-vdW and 4.88 (7.8%) in RPBE. So rev-vdW-DF2 missed our pass mark (the same).", "Against 15 barriers of small molecules on Ru, Rh, Ir and NiAl, derived from measurements (three are those of functionals that match molecular beams, one of them RPBE), the mean absolute error was 0.41 eV (46% of the mean size) in rev-vdW-DF2, 0.50 (55%) in r²SCAN+rVV10, 0.35 (39%) in optB88-vdW and 0.16 (18%) in RPBE. On average rev-vdW-DF2 put the 7 from the gas 0.56 eV (77%) too low, the 5 splittings on the surface 0.29 eV (31%) too low and the 3 recombinations 0.28 eV (22%) too high. In rev-vdW-DF2, 29 differences between them of over 0.2 eV (0.87 on average) were 58% off, and 86% had the right sign. So rev-vdW-DF2 missed our pass mark (0.2 eV and 25%, with differences under 50% off and 85% right in sign). RPBE met it. Trends between faces are barely tested. No measured case had a halogen, a precursor or a large ligand, or was on Mo or a silicide.", "Against 9 binding energies of H, O and small molecules on Ru, Rh and Ir, derived from measurements, the mean absolute error was 0.33 eV (29% of the mean size) in rev-vdW-DF2, 0.49 (43%) in r²SCAN+rVV10, 0.33 (29%) in optB88-vdW and 0.29 (25%) in RPBE. In rev-vdW-DF2, all of them were too strong. RPBE's error is mostly that of NH₃ and two alkanes, which it binds too weakly or not at all. So rev-vdW-DF2 missed our pass mark (0.2 eV and 25%, with differences under 50% off and 85% right in sign). Trends between faces are barely tested. No measured case had a halogen, a precursor or a large ligand, or was on Mo or a compound."], "this_network": {"fragments": 49, "steps": {"with a saddle": 69, "with an estimated top": 5, "dropped, since a fragment of theirs falls apart by itself": 1}, "layers": 12}, "how_steps_are_given": "All are for the bare face, and count from reactants that lie apart, so crowding changes them. A rate is the constant times each reactant's coverage, and a landing's is for one site at its dose's pressure. The lists of fastest steps rank only scissions, chosen transfers and desorption, and not additions or most other reverse steps, which may be faster.", "cycle": {"simulation": "rev-vdW-DF2's at 575 °C", "outcome": "self-limited growth, off the film's composition, with solid C favoured; a dose converts or removes nearly all of the main solid within reach, so the amounts may depend on that assumed depth", "doubt": "For its gases to leave at 575 °C, the model's crowding has to weaken their binding: Cl2's by at least 2.1 eV and Cl's by at least 1.3 eV. On a real face they may stay, or react in another way.", "route": "One closed route along that cycle's net flows, for one unit of MoSi2. Others run beside it, so its net reaction needn't be the balance.", "net": {"reaction": "MoCl5(g) + 9/2 SiH3CH3(g) → MoSi2(s) + 5/2 SiCl2(g) + 9/4 C2H2(g) + 45/4 H2(g)", "electronic energy, and free energy at 200, 300 and 400 °C with each gas at 1 bar, in eV": {"rev-vdW-DF2": [7.4, 0.11, -1.14, -2.4], "r²SCAN+rVV10": [9.03, 1.74, 0.5, -0.77], "optB88-vdW": [7.9, 0.61, -0.63, -1.9], "RPBE": [7.64, 0.35, -0.9, -2.17]}, "by_other_methods": {"about": "Enthalpy at 298 K, partly from measurement. The gases and the solid's free atoms are in each method, in Gaussians, with rev-vdW-DF2's vibrations. It has no spin–orbit coupling, whose lowering of a heavy atom would put deposition further downhill. No rate or simulation uses it. Against the tabulated enthalpies of 12 reductions of gaseous halides and oxides by H₂, the mean absolute error was 0.46 eV (20% of the mean size) in ωB97M-V, 0.55 (23%) in ωB97M(2) and 0.35 (15%) in CCSD(T). So ωB97M-V missed our pass mark (0.5 eV and 15%). On the 26 reactions by which the slabs' methods were checked, the mean absolute error was 0.72 eV (21% of the mean size) in ωB97M-V, 0.85 (25%) in ωB97M(2) and 0.32 (9.4%) in CCSD(T). On the 3 that burn ligands, the mean absolute error was 1.68 eV (2.7% of the mean size) in ωB97M-V, 1.68 (2.7%) in ωB97M(2) and 0.32 (2.1%) in CCSD(T) (on the 1 that gave a value). No scored case had Rh or Ir.", "enthalpy_at_25_°C_eV": {"CCSD(T)": 4.98, "ωB97M-V": 5.23, "ωB97M(2)": 5.77}}}, "doses": [{"dose": "MoCl5", "sum": "MoCl5(g) + Si* → MoCl3* + SiCl2(g)", "steps": [{"step": "MoCl5(g) → MoCl5*", "rev-vdW-DF2": [-3.91, 0.0, 3.7, 3.6, 3.6], "r²SCAN+rVV10": [-4.12, 0.0, 3.7, 3.6, 3.6], "optB88-vdW": [-3.77, 0.0, 3.7, 3.6, 3.6], "RPBE": [-1.95, 0.0, 3.7, 3.6, 3.6]}, {"step": "MoCl5* → MoCl4* + Cl*, with no saddle by assumption", "note": "Many starts of MoCl5* fell apart as they relaxed on the learned potential PET-MAD, so the simulation lets it split and rejoin with no saddle, beside any path that has one. DFT didn't test that.", "reaction_energy_eV": {"rev-vdW-DF2": -1.13, "r²SCAN+rVV10": -1.15, "optB88-vdW": -1.16, "RPBE": -1.17}}, {"step": "MoCl4* → MoCl3* + Cl*, with no saddle by assumption", "note": "Many starts of MoCl4* fell apart as they relaxed on the learned potential PET-MAD, so the simulation lets it split and rejoin with no saddle, beside any path that has one. DFT didn't test that.", "reaction_energy_eV": {"rev-vdW-DF2": -1.36, "r²SCAN+rVV10": -1.41, "optB88-vdW": -1.38, "RPBE": -1.33}}, {"step": "Cl* + Si* → SiCl*", "rev-vdW-DF2": [0.14, 1.08, 1.7, 3.7, 5.1], "r²SCAN+rVV10": [0.13, 1.22, 0.1, 2.4, 4.0], "optB88-vdW": [0.09, 1.03, 2.2, 4.1, 5.4], "RPBE": [-0.01, 0.91, 3.4, 5.1, 6.3], "bonds_at_the_saddle": "Si–Cl 2.17 Å", "log10_prefactor": 13.1}, {"step": "SiCl* + Cl* → SiCl2*", "rev-vdW-DF2": [0.33, 1.11, 1.0, 3.1, 4.5], "r²SCAN+rVV10": [0.36, 1.24, -0.3, 1.9, 3.6], "optB88-vdW": [0.3, 1.1, 1.1, 3.2, 4.6], "RPBE": [0.22, 1.1, 1.1, 3.1, 4.6], "bonds_at_the_saddle": "Si–Cl 3.04 Å", "log10_prefactor": 12.8}, {"step": "SiCl2* → SiCl2(g)", "rev-vdW-DF2": [2.56, 2.56, -9.5, -5.0, -1.8], "r²SCAN+rVV10": [2.89, 2.89, -12.9, -7.8, -4.2], "optB88-vdW": [2.55, 2.55, -9.4, -4.9, -1.7], "RPBE": [1.82, 1.82, -1.6, 1.6, 3.8], "log10_prefactor": 17.6}]}, {"dose": "SiH3CH3", "sum": "MoCl3* + 9/2 SiH3CH3(g) → MoSi2(s) + 3/2 SiCl2(g) + 9/4 C2H2(g) + 45/4 H2(g) + Si*", "steps": [{"step": "MoCl3* → MoCl2* + Cl*", "rev-vdW-DF2": [-0.23, 0.62, 5.7, 6.8, 7.6], "r²SCAN+rVV10": [-0.28, 0.63, 5.5, 6.7, 7.5], "optB88-vdW": [-0.21, 0.65, 5.3, 6.5, 7.4], "RPBE": [-0.06, 0.66, 5.2, 6.4, 7.3], "bonds_at_the_saddle": "Mo–Cl 3.94 Å", "log10_prefactor": 12.3}, {"step": "SiH3CH3(g) → SiH3CH3*", "times": "9/2", "rev-vdW-DF2": [-1.25, 0.0, 5.1, 5.0, 5.0], "r²SCAN+rVV10": [-1.38, 0.0, 5.1, 5.0, 5.0], "optB88-vdW": [-1.15, 0.0, 5.1, 5.0, 5.0], "RPBE": [-0.49, 0.0, 5.1, 5.0, 5.0]}, {"step": "MoCl2* → MoCl* + Cl*", "rev-vdW-DF2": [0.26, 1.24, 0.5, 2.8, 4.4], "r²SCAN+rVV10": [0.31, 1.38, -1.1, 1.5, 3.3], "optB88-vdW": [0.2, 1.19, 1.0, 3.2, 4.7], "RPBE": [-0.13, 0.89, 4.2, 5.9, 7.0], "bonds_at_the_saddle": "Mo–Cl 3.25 Å", "log10_prefactor": 13.7}, {"step": "SiH3CH3* → SiH2CH3* + H*, with no saddle by assumption", "times": "9/2", "note": "Many starts of SiH3CH3* fell apart as they relaxed on the learned potential PET-MAD, so the simulation lets it split and rejoin with no saddle, beside any path that has one. DFT didn't test that.", "reaction_energy_eV": {"rev-vdW-DF2": -0.69, "r²SCAN+rVV10": -0.7, "optB88-vdW": -0.73, "RPBE": -0.69}}, {"step": "SiH2CH3* → SiHCH3* + H*", "times": "9/2", "rev-vdW-DF2": [-0.06, 0.62, 6.7, 7.8, 8.6], "r²SCAN+rVV10": [-0.13, 0.6, 6.9, 8.0, 8.7], "optB88-vdW": [0.02, 0.66, 6.3, 7.4, 8.3], "RPBE": [-0.03, 0.53, 7.6, 8.6, 9.2], "bonds_at_the_saddle": "Si–H 1.83 Å", "log10_prefactor": 13.2}, {"step": "SiHCH3* → SiCH3* + H*", "times": "9/2", "rev-vdW-DF2": [-0.3, 0.33, 9.7, 10.2, 10.6], "r²SCAN+rVV10": [-0.32, 0.26, 10.5, 10.9, 11.2], "optB88-vdW": [-0.31, 0.33, 9.7, 10.2, 10.6], "RPBE": [-0.31, 0.16, 11.5, 11.7, 11.9], "bonds_at_the_saddle": "Si–H 1.89 Å", "log10_prefactor": 13.1}, {"step": "SiCH3* → CH3* + Si*", "times": "9/2", "rev-vdW-DF2": [0.54, 1.45, -2.9, -0.2, 1.6], "r²SCAN+rVV10": [0.59, 1.62, -4.6, -1.7, 0.4], "optB88-vdW": [0.63, 1.51, -3.5, -0.8, 1.2], "RPBE": [0.7, 1.6, -4.5, -1.6, 0.5], "bonds_at_the_saddle": "C–Si 2.22 Å", "log10_prefactor": 12.5}, {"step": "MoCl* → Mo* + Cl*", "rev-vdW-DF2": [0.59, 1.43, -3.2, -0.5, 1.4], "r²SCAN+rVV10": [0.63, 1.49, -3.7, -1.0, 1.0], "optB88-vdW": [0.61, 1.47, -3.5, -0.8, 1.1], "RPBE": [0.8, 1.59, -4.8, -1.8, 0.2], "bonds_at_the_saddle": "Mo–Cl 3.58 Å", "log10_prefactor": 12.1}, {"step": "CH3* → CH2* + H*", "times": "9/2", "rev-vdW-DF2": [-0.02, 0.89, 4.6, 6.1, 7.1], "r²SCAN+rVV10": [-0.08, 0.97, 3.8, 5.4, 6.5], "optB88-vdW": [-0.02, 0.92, 4.4, 5.9, 7.0], "RPBE": [-0.09, 0.92, 4.4, 5.9, 6.9], "bonds_at_the_saddle": "C–H 1.88 Å", "log10_prefactor": 14.0}, {"step": "CH2* → CH* + H*", "times": "9/2", "rev-vdW-DF2": [-0.2, 0.59, 7.9, 8.8, 9.4], "r²SCAN+rVV10": [-0.19, 0.61, 7.6, 8.6, 9.2], "optB88-vdW": [-0.17, 0.64, 7.3, 8.3, 9.0], "RPBE": [-0.02, 0.67, 7.0, 8.0, 8.8], "bonds_at_the_saddle": "C–H 1.60 Å", "log10_prefactor": 13.9}, {"step": "2 CH* → C2H2*", "times": "9/4", "rev-vdW-DF2": [-0.11, 1.46, -2.8, -0.1, 1.9], "r²SCAN+rVV10": [-0.1, 1.59, -4.3, -1.3, 0.8], "optB88-vdW": [-0.14, 1.5, -3.2, -0.4, 1.6], "RPBE": [-0.17, 1.45, -2.7, 0.0, 2.0], "bonds_at_the_saddle": "C–C 1.96 Å", "log10_prefactor": 12.8}, {"step": "C2H2* → C2H2(g)", "times": "9/4", "rev-vdW-DF2": [2.72, 2.72, -10.9, -6.0, -2.6], "r²SCAN+rVV10": [2.94, 2.94, -13.3, -8.0, -4.2], "optB88-vdW": [2.65, 2.65, -10.1, -5.4, -2.0], "RPBE": [2.07, 2.07, -3.9, -0.2, 2.3], "log10_prefactor": 17.9}, {"step": "Cl* + Si* → SiCl*", "times": "3/2", "values": "as above"}, {"step": "SiCl* + Cl* → SiCl2*", "times": "3/2", "values": "as above"}, {"step": "SiCl2* → SiCl2(g)", "times": "3/2", "values": "as above"}, {"step": "2 H* → H2*", "times": "45/4", "note": "Its top is the highest of several saddles.", "rev-vdW-DF2": [1.01, 1.18, 2.1, 4.3, 6.0], "r²SCAN+rVV10": [1.17, 1.29, 0.9, 3.4, 5.2], "optB88-vdW": [0.96, 1.14, 2.5, 4.7, 6.3], "RPBE": [0.86, 1.11, 2.8, 5.0, 6.5], "bonds_at_the_saddle": "H–H 0.76 Å", "log10_prefactor": 14.8}, {"step": "H2* → H2(g)", "times": "45/4", "rev-vdW-DF2": [0.06, 0.06, 11.4, 11.4, 11.3], "r²SCAN+rVV10": [0.05, 0.05, 11.5, 11.4, 11.4], "optB88-vdW": [0.07, 0.07, 11.3, 11.2, 11.2], "RPBE": [-0.01, 0.0, 12.2, 12.0, 11.8], "log10_prefactor": 11.9}, {"step": "Mo* → Mo(s)", "reaction_energy_eV": {"rev-vdW-DF2": -1.62, "r²SCAN+rVV10": -1.6, "optB88-vdW": -1.6, "RPBE": -1.41}}, {"step": "3 Mo(s) + Si* → Mo3Si(s)", "times": "1/3", "reaction_energy_eV": {"rev-vdW-DF2": -1.43, "r²SCAN+rVV10": -1.61, "optB88-vdW": -1.33, "RPBE": -1.43}}, {"step": "1/5 Mo3Si(s) + Si* → 3/5 MoSi2(s)", "times": "5/3", "reaction_energy_eV": {"rev-vdW-DF2": -0.79, "r²SCAN+rVV10": -0.86, "optB88-vdW": -0.73, "RPBE": -0.77}}]}]}, "competing_reactions": {"fastest_steps_of_each_reactant_and_ligand": {"MoCl5*": [{"step": "MoCl5* → MoCl4* + Cl*, with no saddle by assumption", "values": "as above"}, {"step": "MoCl5* → MoCl4* + Cl*", "rev-vdW-DF2": [-1.13, 0.13, 11.6, 11.8, 12.0], "r²SCAN+rVV10": [-1.15, 0.13, 11.5, 11.8, 12.0], "optB88-vdW": [-1.16, 0.12, 11.7, 12.0, 12.1], "RPBE": [-1.17, 0.08, 12.1, 12.2, 12.3], "bonds_at_the_saddle": "Mo–Cl 2.99 Å", "log10_prefactor": 13.0}, {"step": "MoCl5* + Si* → MoCl4* + SiCl*", "note": "In DFT further bonds parted beyond its top.", "rev-vdW-DF2": [-0.99, 1.08, 1.6, 3.6, 5.0], "r²SCAN+rVV10": [-1.02, 1.15, 0.7, 2.9, 4.4], "optB88-vdW": [-1.07, 1.05, 1.8, 3.8, 5.2], "RPBE": [-1.18, 1.04, 1.9, 3.9, 5.2], "bonds_at_the_saddle": "Mo–Cl 4.17 Å, Cl–Si 2.17 Å", "log10_prefactor": 13.0}, {"step": "MoCl5* → MoCl5(g)", "rev-vdW-DF2": [3.91, 3.91, -21.5, -14.5, -9.5], "r²SCAN+rVV10": [4.12, 4.12, -23.8, -16.3, -11.1], "optB88-vdW": [3.77, 3.77, -20.0, -13.2, -8.4], "RPBE": [1.95, 1.95, -0.6, 2.8, 5.2], "log10_prefactor": 19.9}], "SiH3CH3*": [{"step": "SiH3CH3* → SiH2CH3* + H*", "rev-vdW-DF2": [-0.69, 0.02, 12.7, 12.7, 12.7], "r²SCAN+rVV10": [-0.7, 0.03, 12.6, 12.7, 12.7], "optB88-vdW": [-0.73, 0.02, 12.7, 12.7, 12.7], "RPBE": [-0.69, 0.02, 12.8, 12.8, 12.8], "bonds_at_the_saddle": "Si–H 1.95 Å", "log10_prefactor": 12.9}, {"step": "SiH3CH3* → SiH3CH3(g)", "rev-vdW-DF2": [1.25, 1.25, 3.6, 5.8, 7.3], "r²SCAN+rVV10": [1.38, 1.38, 2.2, 4.7, 6.4], "optB88-vdW": [1.15, 1.15, 4.7, 6.8, 8.2], "RPBE": [0.49, 0.49, 11.7, 12.5, 13.0], "log10_prefactor": 16.8}, {"step": "SiH3CH3* → SiH3* + CH3*", "rev-vdW-DF2": [-0.2, 1.77, -5.9, -2.7, -0.4], "r²SCAN+rVV10": [-0.17, 1.87, -7.0, -3.6, -1.2], "optB88-vdW": [-0.23, 1.85, -6.7, -3.4, -1.0], "RPBE": [-0.05, 1.95, -7.8, -4.3, -1.8], "bonds_at_the_saddle": "C–Si 2.32 Å", "log10_prefactor": 12.9}]}, "the_precursor_alone": {"gases_given_off_less_taken_up_per_nm2": {"MoCl4(g)": 2600, "MoCl5(g)": -2600, "Cl2(g)": 1300, "SiCl4(g)": 5.6, "Cl(g)": 0.021}, "left_on_each_nm2": {"Cl*": 7.2}, "doubt": "On a real face they may stay, or react in another way.", "one_of_its_routes": "MoCl5(g) → MoCl4(g) + 1/2 Cl2(g)", "steps": [{"step": "MoCl5(g) → MoCl5*", "values": "as above"}, {"step": "MoCl5* → MoCl4* + Cl*, with no saddle by assumption", "values": "as above"}, {"step": "MoCl4* → MoCl4(g)", "rev-vdW-DF2": [3.63, 3.63, -19.1, -12.5, -7.9], "r²SCAN+rVV10": [3.53, 3.53, -18.0, -11.6, -7.2], "optB88-vdW": [3.48, 3.48, -17.5, -11.2, -6.8], "RPBE": [1.77, 1.77, 0.8, 3.9, 6.0], "log10_prefactor": 19.4}, {"step": "2 Cl* → Cl2(g)", "times": "1/2", "note": "No minimum was found for Cl2*, whose pieces stand for it.", "rev-vdW-DF2": [4.95, 4.95, -36.1, -27.0, -20.7], "r²SCAN+rVV10": [5.28, 5.28, -39.6, -30.0, -23.2], "optB88-vdW": [5.01, 5.01, -36.7, -27.6, -21.2], "RPBE": [4.1, 4.1, -27.1, -19.6, -14.4], "log10_prefactor": 16.5}]}, "by_thermodynamics": {"MoCl5": {"reaction": "19/16 Mo5Si3(s) + MoCl5(g) → 37/16 Mo3Si(s) + 5/4 SiCl4(g)", "electronic energy, and free energy at 200, 300 and 400 °C with each gas at 1 bar, in eV": {"rev-vdW-DF2": [-2.27, -2.26, -2.26, -2.26], "r²SCAN+rVV10": [-2.4, -2.4, -2.39, -2.39], "optB88-vdW": [-2.25, -2.24, -2.24, -2.23], "RPBE": [-2.17, -2.16, -2.16, -2.16]}}, "SiH3CH3": {"reaction": "3/7 Mo5Si3(s) + SiH3CH3(g) → 8/7 MoSi2(s) + MoC(s) + 3 H2(g)", "electronic energy, and free energy at 200, 300 and 400 °C with each gas at 1 bar, in eV": {"rev-vdW-DF2": [-0.16, -1.35, -1.52, -1.71], "r²SCAN+rVV10": [0.06, -1.12, -1.3, -1.48], "optB88-vdW": [0.1, -1.09, -1.27, -1.45], "RPBE": [0.47, -0.71, -0.89, -1.07]}}}, "decomposition_in_the_gas": {"method": "Single points in Gaussian bases in our DFT code, on PBE0-D3(BJ) structures, for the single steps that a search with the learned potential OrbMol-v2 found likeliest. Saddles have transition-state theory's rates, and bonds that break without one a ceiling, from rejoining at every collision. Surfaces, chains and routes of several steps aren't counted, and can be far faster. Against 5 measured rates of silanes' and aluminium alkyls' eliminations at high pressure, the rates were off by a mean factor of 18.1 in ωB97M-V, 19.8 in PBE0-D3(BJ) and 86.0 in r²SCAN-D4. So ωB97M-V missed our pass mark (tenfold, with differences under 50% off and 85% right in sign). No transition metal's rate was checked, nor the slowing at low pressure. These rates aren't in the simulation.", "MoCl5": {"fastest_at_400_°C": "MoCl5 → MoCl4 + Cl", "log10 of a ceiling on the calculated channels' forward rate per second at 200, 300 and 400 °C": {"ωB97M-V": [-2.2, 0.4, 2.0], "PBE0-D3(BJ)": [-3.7, -0.8, 1.1], "r²SCAN-D4": [-5.9, -2.4, -0.1], "ωB97M(2)": [-4.0, -1.0, 0.9], "CCSD(T)": [-3.0, -0.3, 1.5]}}, "SiH3CH3": {"fastest_at_400_°C": "SiH3CH3 → SiHCH3 + H2", "doubts": ["This molecule is one of the check's. At 915 °C and high pressure, ωB97M-V's rate for single molecules is 1.8 times too slow."], "log10 of the calculated channels' forward rate per second at 200, 300 and 400 °C": {"ωB97M-V": [-14.1, -9.2, -5.7], "PBE0-D3(BJ)": [-12.9, -8.2, -4.9], "r²SCAN-D4": [-12.6, -7.9, -4.7], "ωB97M(2)": [-15.1, -10.0, -6.4], "CCSD(T)": [-14.6, -9.5, -6.0]}}}}, "simulated_growth": {"about": "Simulated every 25 °C. Growth is the metal's atoms a nm² in the last cycle, and counts from 0.15. That deposit may then still be changing, by tenfold or more. What one reactant deposits otherwise is named at about that share, and etching is a net loss of the metal. Such rates assume an endless supply of gas. Self-limited growth needn't be saturated, since the cycle may clear the residues that stop a reactant by itself. A window is where growth is self-limited, the metal's share of the deposit is within 9 at.% of the film's, the precursor doesn't go on depositing with its residues, and no foreign solid is named. One is named only if it's favoured at the end of every dose (in unlimited growth, of the precursor's), among the elements and the incomplete set of compounds, nearly all binary, that were calculated. The face also has to hold over one atom a nm² of each of its foreign elements, even if only in whole ligands, so a solid may be favoured within a window too. Of several, the one that gains most for each of its atoms is named, though another may be more stable. Where the cycles swing, and no solid passes that test in all of them, one that passes it in over half of them is named. All four functionals put every checked deposition from a halide, a carbonyl or RuO4 too far uphill, by about half of its enthalpy's mean size, so a lack of growth, or etching, may be false even where they agree.", "doubt": "MoCl4 leaves as fast as its vapour pressure in the model allows at 50 to 75 °C in optB88-vdW. That rate is an upper bound, and the pressure can be several powers of ten off, so any etching, onset or end of growth there is unsure.", "rev-vdW-DF2": {"Mo in a cycle": [0, 0, 0, 0, 0, 0, 0], "Si in a cycle": [0, 0, 0, 0, 0, 0, 0], "Mo from the precursor alone": [0, 0, 0, 0, 0, 0, 0], "where_the_film_loses_almost_only_Si,_which_can't_last": "75 °C", "where_the_layer_swings_from_cycle_to_cycle_so_that_the_last_ones'_mean_is_given": "650 °C", "at_400_°C_where_the_cycles_give_no_growth": {"left_on_each_nm2": {"Si*": 18, "CHC*": 2.4, "C*": 0.21, "CH*": 0.18}}}, "r²SCAN+rVV10": {"°C": [100, 150, 200, 250, 300, 350, 400], "Mo in a cycle": [0, 0, 0, 0, 0, 0, 0], "Si in a cycle": [0, 0, 0, 0, 0, 0, 0], "Mo from the precursor alone": [0, 0, 0, 0, 0, 0, 0], "where_the_film_loses_almost_only_Si,_which_can't_last": "125 °C", "at_400_°C_where_the_cycles_give_no_growth": {"left_on_each_nm2": {"Si*": 18, "CHC*": 2.3, "CH*": 0.9, "Cl*": 0.11}}}, "optB88-vdW": {"°C": [100, 150, 200, 250, 300, 350, 400], "Mo in a cycle": [0, 0, 0, 0, 0, 0, 0], "Si in a cycle": [0, 0, 0, 0, 0, 0, 0], "Mo from the precursor alone": [0, 0, 0, 0, 0, 0, 0], "still_changing_in_the_last_cycle": "75 and 650 °C", "at_400_°C_where_the_cycles_give_no_growth": {"left_on_each_nm2": {"Si*": 18, "CHC*": 2.3, "C*": 0.31, "CH*": 0.14}}}, "RPBE": {"°C": [100, 150, 200, 250, 300, 350, 400], "Mo in a cycle": [0, 0, 0, 0, 0, 0, -0.057], "Si in a cycle": [0, 0, 0, 0, 0, 0, -0.034], "Mo from the precursor alone": [0, 0, 0, 0, 0, 0, -0.065], "at_400_°C_where_the_cycles_give_no_growth": {"left_on_each_nm2": {"Si*": 18, "Cl*": 0.93, "C*": 0.12, "CHC*": 0.068}}}, "rev-vdW-DF2, if every adsorbate crowds every other": {"50 to 250 °C": "no growth of Mo5Si3, with solid MoCl2 favoured", "275 to 425 °C": "no growth of Mo5Si3", "450 to 500 °C": "no growth of Mo5Si3; a dose converts or removes nearly all of the main solid within reach, so the amounts may depend on that assumed depth", "525 to 650 °C": "etching; a dose converts or removes nearly all of the main solid within reach, so the amounts may depend on that assumed depth"}, "rev-vdW-DF2, if a metal atom can join or leave the film with one halogen, as at a kink": {"50 to 125 °C": "no growth of Mo5Si3, with solid C favoured", "150 to 175 °C": "no growth of Mo5Si3", "200 to 225 °C": "no growth of Mo5Si3; a dose converts or removes nearly all of the main solid within reach, so the amounts may depend on that assumed depth", "250 °C": "etching; a dose converts or removes nearly all of the main solid within reach, so the amounts may depend on that assumed depth", "275 to 650 °C": "etching, with solid C favoured; a dose converts or removes nearly all of the main solid within reach, so the amounts may depend on that assumed depth"}}, "one_simulated_cycle": {"about": "Only the largest amounts are given.", "doses": [{"dose": "MoCl5", "gases_given_off_less_taken_up": {"MoCl5(g)": -18000, "MoCl4(g)": 18000, "Cl2(g)": 8800, "SiCl2(g)": 22, "Cl(g)": 8.2, "SiCl4(g)": 5.6, "HCl(g)": 0.14}, "left_after_its_purge": {"Cl*": 2.4, "C*": 1.7, "MoCl3*": 0.7, "C2*": 0.59}, "change_in_solids": {"MoSi2(s)": -5.0, "Mo(s)": 4.6}}, {"dose": "SiH3CH3", "gases_given_off_less_taken_up": {"H2(g)": 76, "SiH3CH3(g)": -30, "C2H2(g)": 15, "SiCl2(g)": 1.8, "HCl(g)": 0.046, "C2H4(g)": 0.018, "CH3(g)": 0.013}, "left_after_its_purge": {"Si*": 18, "C2*": 1.1, "Cl*": 0.75, "C*": 0.46, "CHC*": 0.14}, "change_in_solids": {"MoSi2(s)": 5.3, "Mo(s)": -4.6}}]}, "simulated_window_up_to_400_°C": {"rev-vdW-DF2": "none", "r²SCAN+rVV10": "none", "optB88-vdW": "none", "RPBE": "none", "agreement": "No functional has one.", "rev-vdW-DF2, if every adsorbate crowds every other": "none", "rev-vdW-DF2, if a metal atom can join or leave the film with one halogen, as at a kink": "none"}}